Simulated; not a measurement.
{"formula": "Hf3PdN", "space_group": "Cmcm", "property": "orbital make-up of the electronic states", "method": {"name": "r²SCAN, with Löwdin's projections of the states", "program": "our DFT code", "known_error": "In our tests on 61 crystals, our DFT code and VASP agreed within 0.05 eV on a centre and 1 point on a share nine times in ten, but another choice of orbitals often changes a share by 10 to 60% of itself, and typically moves a centre by 0.1 eV, or by 0.3 for an early metal's d and 0.7 for a metal's p."}, "notes": ["Our DFT code projects the states on free atoms' orbitals, made orthogonal by Löwdin's method, and our own script averages over energy, so counts and shares are approximate.", "A shell's centre is the mean energy of the middle 80% of its filled states, over all its element's atoms, and its marks are the means around their 10% and 90% points. Its count includes its share of the bonds, so a formally empty shell has one too.", "What a shell has below the lowest energy that is counted, as in the 2s bands of N, O and F, is left out, so its count can be short.", "Energies are from the Fermi level, and states are counted down to −12 eV. A shell may have gaps between its marks, so its centre is a mean and needn't be a level. Weight in a distant band can pull a mark far out, and the centre too.", "Densities of states are of both spins, and are converged to about 5%, except beside narrow peaks and in dips. Those at the Fermi level are averaged over about 0.1 eV, so beside a steep edge they take in its tail.", "The rest of the states lies in shells that aren't named, such as most elements' outer s, or in no orbital, as between the atoms. Most metals' empty p shells aren't projected on, so their neighbours' counts and shares take in part of that weight.", "These states are calculated without spin–orbit coupling, which would split Hf 5d."], "values": {"filled_shells": {"Hf 5d": {"electrons_per_atom": 2.8, "centre_eV": -2.48, "lower_mark_eV": -5.8, "upper_mark_eV": -0.4}, "Pd 4d": {"electrons_per_atom": 9.1, "centre_eV": -4.09, "lower_mark_eV": -4.8, "upper_mark_eV": -2.9}, "N 2p": {"electrons_per_atom": 4.1, "centre_eV": -5.29, "lower_mark_eV": -6.6, "upper_mark_eV": -3.2}}, "states_at_the_fermi_level_per_eV_per_atom": 0.43, "mean_states_per_eV_per_atom_in_ranges_from_the_fermi_level": {"−1.5 to 0 eV": 0.64, "−0.3 to 0 eV": 0.45, "0 to 0.3 eV": 0.45, "0 to 1.5 eV": 0.56}, "shares_at_the_fermi_level_percent": {"Hf 5d": 77, "Pd 4d": 9, "N 2p": 3, "the rest": 11}, "states_at_the_fermi_level_per_eV_per_atom_of_its_element": {"Hf 5d": 0.56, "Pd 4d": 0.19, "N 2p": 0.054}}, "structure": {"cell": {"a": 3.289, "b": 11.321, "c": 8.827}, "sites": [["Hf", "4c", 0, 0.053, 0.25], ["Hf", "8f", 0, 0.3713, 0.0551], ["Pd", "4c", 0, 0.7501, 0.25], ["N", "4a", 0, 0, 0]], "relaxed_in": "r²SCAN", "starting_structure": "a calculated one, made by putting other elements into a structure from the Materials Project or the Crystallography Open Database and relaxing it with the learned potential PET-OMat"}, "ground_state": {"method": "r²SCAN", "program": "our DFT code", "energy_above_hull_meV_per_atom": 0, "magnetic_order": "none"}, "notes_on_the_results": {"notes": ["Within 1.5 eV of the Fermi level the density of states, per eV and atom and averaged over about 0.1 eV, is highest (0.82) at −0.65 eV. Within 1.5 eV of the Fermi level it is lowest (0.43) at −0.05 eV."]}, "run_times": {"this_property": ["Our DFT code, r²SCAN single point with density of states (10 atoms, 484 k-points, 3,528-point k-mesh for the density of states): 59 s on 16 vCPUs (AMD EPYC)."]}}